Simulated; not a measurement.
{"formula": "La9YIn2", "space_group": "P4/mmm", "property": "relaxed structure and formation energy", "method": {"name": "r²SCAN", "program": "dft", "known_error": "On alloys and other crystals with few anions or none in our tests, it missed measured formation enthalpies by 0.05 eV per atom and volumes by 1.5% on average. Its competing phases and elements may have used any of our builds. Put on one zero, their energies agreed within 0.13 meV per atom in nine of ten, but about one magnetic run in fifty ended in another state."}, "notes": ["A learned potential took the relaxation's first steps, and DFT finished it. No distortion of lower symmetry was looked for, except any that an order of spins or orbitals brings, so the crystal may be unstable against one.", "The hull is built from a list of measured and predicted phases of these elements, in the same method. Most of those were relaxed by a learned potential and then loosely by DFT, which in a few left the potential's cell as it was.", "In our tests the cohesive energies of 22 transition metals missed by 0.4 eV per atom on average, and a compound carries its elements' errors in proportion.", "The states at the Fermi level are averaged over about 0.1 eV.", "A label such as La1 counts that element's sites, in the structure's order.", "The formation energy is relative to double hcp La, hcp Y (ferromagnetic in r²SCAN, unlike the real metal; the moments lower that metal by about 40 meV per Y atom) and tetragonal In.", "Our list of phases has no other structure of this formula, so none was compared.", "r²SCAN can give a metal moments that are too large, or that the real one lacks, and can choose the wrong order."], "values": {"formation_energy_eV_per_atom": -0.241, "energy_above_hull_meV_per_atom": 21, "cohesive_energy_eV_per_atom": 3.93, "band_gap_eV": 0.0, "states_at_fermi_level_per_eV_per_atom": 1.04, "unenhanced_sommerfeld_coefficient_mJ_per_K2_per_mol_of_atoms": 2.44, "density_g_per_cm3": 6.34, "volume_Å3_per_atom": 34.26, "magnetic_order": "antiferromagnetic", "kind_of_order_is_decided_in_this_method": true, "net_moment_μB_per_formula_unit": 0.0, "dimensions_of_bonding": 3, "is_polar": false, "nearest_neighbours_Å": {"La–In": 3.59, "La–La": 3.6, "La–Y": 3.64}, "neighbours": {"La1": "4 Y at 3.64 Å and 8 La at 3.74 Å [cuboctahedron]", "La2": "4 In at 3.59 Å and 8 La (4 at 3.61 and 4 at 3.64 Å) [cuboctahedron]", "La3": "8 La (4 at 3.60 and 4 at 3.61 Å) and 4 In at 3.64 Å [cuboctahedron]", "La4": "8 La (2 at 3.60, 4 at 3.64 and 2 at 3.74 Å), 2 In at 3.63 Å and 2 Y at 3.74 Å [cuboctahedron]", "Y": "12 La (4 at 3.64 and 8 at 3.74 Å) [cuboctahedron]", "In": "12 La (4 at 3.59, 4 at 3.63 and 4 at 3.64 Å) [cuboctahedron]"}, "lowest_mixture_of_other_formulas": [{"formula": "La3In", "space_group": "P6_3/mmc", "share_of_atoms": 0.667, "formation_energy_eV_per_atom": -0.392, "structure_is_by_analogy": true}, {"formula": "La", "share_of_atoms": 0.25}, {"formula": "Y", "share_of_atoms": 0.083}], "energy_above_that_mixture_meV_per_atom": 21}, "structure": {"cell": {"a": 5.143, "c": 15.547}, "sites": [["La", "1a", 0, 0, 0], ["La", "2e", 0, 0.5, 0.5], ["La", "2g", 0, 0, 0.3372], ["La", "4i", 0, 0.5, 0.1748], ["Y", "1c", 0.5, 0.5, 0], ["In", "2h", 0.5, 0.5, 0.3392]], "relaxed_in": "r²SCAN", "before_relaxation": {"source": "a calculated one from the Alexandria database", "space_group": "P4/mmm", "cell": {"a": 5.097, "c": 15.517}, "sites": [["La", "1a", 0, 0, 0], ["La", "2e", 0, 0.5, 0.5], ["La", "2g", 0, 0, 0.3368], ["La", "4i", 0, 0.5, 0.1728], ["Y", "1c", 0.5, 0.5, 0], ["In", "2h", 0.5, 0.5, 0.3374]]}}, "notes_on_the_results": {"notes": ["The La₃In in the mixture lies 6 meV per atom below a measured form, which is in space group Pm-3m (COD 1538828)."]}, "run_times": {"relaxation_and_ground_state": ["The learned potential PET-MAD, first guess at the structure, which DFT may not use (12 atoms): 14 s on 4 vCPUs (AMD EPYC).", "r²SCAN single point, 13 runs (12 atoms): from 18 s (100 k-points, light settings) to 52 s (100 k-points, spin-polarised, light settings) on 4 vCPUs (AMD EPYC), summing to 8.1 min.", "r²SCAN single point, 6 runs (spin-polarised): from 16 s (12 atoms, 100 k-points, light settings) to 87 s (24 atoms, 147 k-points) on 16 vCPUs (AMD EPYC), summing to 4.6 min.", "r²SCAN relaxation, 3 runs (spin-polarised, 5 steps): from 44 s (12 atoms, 128 k-points) to 99 s (24 atoms, 75 k-points) on 16 vCPUs (AMD EPYC), summing to 3.1 min.", "r²SCAN single point with band energies (24 atoms, 147 k-points, bands at 49 k-points, spin-polarised): 2.3 min on 16 vCPUs (AMD EPYC).", "Together these used 3.2 vCPU-hours."]}}